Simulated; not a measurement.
{"fragment": "AlH3Br", "formula": "AlH3Br", "face": "W(110)", "about": "Part of a network of reactions for the thermal atomic layer deposition of W on itself. The slab was cut from the crystal at rev-vdW-DF2's lattice (a = 3.172 Å), and is 6.7 Å thick, with its lowest 50% of atoms held. In rev-vdW-DF2's tests of this slab with Cl, CO and an adatom, a finer k-mesh than the energies' moved an energy of adsorption by up to 0.04 eV (2.1%), a wider cell (where the site was the same) by 0.010 eV (0.5%), and more held layers by 0.02 eV (0.8%), where the percentages are of those energies' mean size.", "method": "Plane-wave PAW DFT. rev-vdW-DF2 made the structures and vibrations, from starts that learned potentials proposed, and r²SCAN+rVV10, optB88-vdW and RPBE are single points on those structures. optB88-vdW is close kin to rev-vdW-DF2, so their agreement shows little, and RPBE has no dispersion, so it binds large fragments too weakly. A star marks what is adsorbed. Each fragment is alone in its cell on a clean face, where a film that grows is crowded and rough. Energies are electronic, with no zero-point energy unless they say so. The slab is W64, with its lowest 32 atoms held, in a cell of 1.14 nm² by 25 Å, with a dipole correction. Its k-mesh is 3×3 for structures and 3×3 for energies, which are extrapolated from a Gaussian smearing of 0.2 eV. Each energy had a search for lower electronic states. rev-vdW-DF2's also tested for a magnet, and the other methods have spin only where it found one. Free molecules and solids were relaxed in rev-vdW-DF2 too, in cells and meshes of their own, and each method has one cutoff for them and the slab. Atoms count as bonded within 1.22 times the sum of their covalent radii plus 0.1 Å, and hollows of different stacking aren't told apart. Wavenumbers are with the slab held still, so by the reduced mass the stretch of a bond to one of its atoms is too low, by up to about half where that atom is much the lighter.", "search": "The learned potential PET-MAD relaxed 40 starts, which were made by docking it at random sites. It then tried 16 changes to the lowest. Another learned potential relaxed 96 more starts. DFT relaxed 2 of the proposed structures.", "known_errors": ["Against 9 binding energies of H, O and small molecules on Ru, Rh and Ir, derived from measurements, the mean absolute error was 0.33 eV (29% of the mean size) in rev-vdW-DF2, 0.49 (43%) in r²SCAN+rVV10, 0.33 (29%) in optB88-vdW and 0.29 (25%) in RPBE. In rev-vdW-DF2, all of them were too strong. RPBE's error is mostly that of NH₃ and two alkanes, which it binds too weakly or not at all. In rev-vdW-DF2, 7 differences between them of over 0.2 eV (0.61 on average) were 25% off, and 100% had the right sign. So rev-vdW-DF2 missed our pass mark (0.2 eV and 25%, with differences under 50% off and 85% right in sign). Trends between faces are barely tested. No measured case had a halogen, a precursor or a large ligand, or was on Mo or a compound.", "In all 26 whole reactions that were checked against tabulated enthalpies (of metal halides, carbonyls and RuO₄), all four methods put the way from the gaseous precursor to the film too far uphill, by a mean 1.6 to 1.9 eV a molecule (47% to 57% of the mean size). Their spread doesn't show this error, and how it's shared among the steps is unknown.", "A random 75 early fragments were searched again, about three times as hard and from another seed. In rev-vdW-DF2 that found a state over 0.1 eV lower (3% of a mean formation energy) in 6 of them, by at most 0.8 eV. The larger ones among them had had about 50 to 65 starts on PET-MAD, where later ones have 112."], "first_starts_that_became_something_else_on_PET-MAD": {"AlH* + Br* + 2 H*": 10, "AlH2* + Br* + H*": 9, "AlH3* + Br*": 8, "AlHBr* + 2 H*": 6, "others": 5}, "formation_energy_eV": {"reaction": "Al(solid) + HBr(g) + H2(g) → AlH3Br*", "rev-vdW-DF2": -4.08, "r²SCAN+rVV10": -4.58, "optB88-vdW": -4.16, "RPBE": -3.5, "range": "1.08 eV, 26% of their mean size (0.50 eV without RPBE)", "signs": "agree"}, "in_rev-vdW-DF2": {"bonded": "Al to 3 W; H to 1 W (×3)", "bonds_to_the_slab_Å": {"Al1–W(s)": [2.7, 2.7, 2.73], "H3–W(s)": [1.82], "H4–W(s)": [1.81], "H5–W(s)": [1.81]}, "own_bonds_Å": {"Al1–Br2": 2.27, "Al1–H3": 1.84, "Al1–H4": 1.81, "Al1–H5": 1.81}, "bader_charge_e": -0.46, "bader_charges_e": {"Al1": 2.05, "Br2": -0.76, "H3": -0.57, "H4": -0.59, "H5": -0.59}, "work_function_eV": {"clean": 5.02, "with_it": 5.48}, "d_band_centre_of_the_bonded_atoms_when_clean_eV": 0.0, "largest_move_of_a_slab_atom_Å": 0.08, "wavenumbers_cm-1": "28 41 133 167 213 289 329 465 489 924 1053 1064 1553 1589 1602", "poses_and_their_eV_above_it_on_the_structures_mesh": [["Al to 3 W; H to 1 W (×3)", 0.0], ["Al to 4 W; Br to 1 W; H to 1 W (×3)", 0.31]], "structure_Å": "Al1 0.00 0.00 2.16; Br2 0.15 -0.11 4.42; H3 -1.48 1.05 1.89; H4 1.41 1.09 1.87; H5 -0.56 -1.70 1.87; W(s) -0.48 -1.63 0.06; W(s) -1.43 1.01 0.07; W(s) 1.38 1.00 0.06"}, "run_times": ["a search for a fragment's poses with the learned potential PET-MAD (69 atoms): 151 s on 16 vCPUs (Intel Xeon).", "relaxations with a learned potential, and not DFT (69 atoms): 14 s on one shared H100.", "rev-vdW-DF2 relaxation of a slab, 3 runs (64 to 69 atoms): 78 to 221 s each on 16 vCPUs (Intel Xeon).", "rev-vdW-DF2 single point on a slab, with a search for lower electronic states, 3 runs (64 to 69 atoms): 122 to 332 s each on 16 vCPUs (AMD EPYC, Intel Xeon).", "r²SCAN+rVV10 single point on a slab, with a search for lower electronic states, 2 runs (64 to 69 atoms): 151 to 327 s each on 16 vCPUs (AMD EPYC, Intel Xeon).", "optB88-vdW single point on a slab, with a search for lower electronic states, 2 runs (64 to 69 atoms): 45 to 49 s each on 16 vCPUs (AMD EPYC).", "RPBE single point on a slab, with a search for lower electronic states, 2 runs (64 to 69 atoms): 29 to 46 s each on 16 vCPUs (AMD EPYC).", "rev-vdW-DF2 force constants of an adsorbate by finite differences in the DFT code (69 atoms): 789 s on 16 vCPUs (AMD EPYC)."]}